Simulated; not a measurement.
{"formula": "LiCuO", "space_group": "I4/mmm", "property": "doping limits", "method": {"name": "r²SCAN supercells of the charged native defects, at one k-point, corrected for their size, and set against HSE06's band edges", "program": "VASP 6.6.1, with our DFT code for the band edges and the permittivity, and pydefect 0.10.1 for the correction", "known_error": "Where two crystals' limits differed by 0.75 eV or more, the one with the lower value had reached the higher measured carrier density in 26 of 26 p-type pairs, mostly against three oxides, and 36 of 47 n-type ones, and in wide gaps the limits can be too hopeful by 0.7 eV or more."}, "notes": ["The limits are from vacancies of Li, Cu and O; interstitial Li, Cu and O; the antisites O on Li, O on Cu, Li on O and Cu on O. Net charges are in brackets, with any spin. With its electrons paired, each is taken at its usual charges, or, if it has none, at growing charges of both signs, up to one that is too great for it, and beyond 4 only as far as its ions' full charges lead. Unpaired electrons are tried where one of those states has a level for them. A listed state needn't be the defect's stable one anywhere in the gap, and at a high charge may include carriers that the host traps beside it. The supercell has 96 atoms, and its images lie 11.4 Å apart. There, at one mean-value k-point, away from Γ, VASP relaxed 47 defect structures with PBEsol, and then, with r²SCAN, each defect's best at each charge that it held. A relaxation stops, often at its first step in the second functional, once it is predicted to gain under 4 meV more in the first or 8 meV in the second, and that gain is counted. One that runs out of steps may have up to 50 meV left. The size correction (after Kumagai and Oba) uses a static permittivity of 6.4 to 8.6 by axis.", "A limit is the Fermi level at which the first of these native defects costs nothing, and says nothing of whether a dopant dissolves or is shallow.", "The remaining notes are on the crystal's structure and ground state.", "r²SCAN puts Cu's and Ag's filled d levels too high, so such a compound's gap is typically 0.8 to 1.5 eV too narrow, and can close."], "values": {"host_band_gap_eV": 2.29, "p_type_limit_above_valence_band_eV": 0.08, "n_type_limit_below_conduction_band_eV": 0.42, "growth_for_these_limits": "the best for each doping", "are_only_lower_bounds": true}, "structure": {"cell": {"a": 8.394, "c": 3.824}, "sites": [["Li", "8i", 0.3518, 0, 0], ["Cu", "8h", 0.3412, 0.3412, 0], ["O", "8j", 0.1904, 0.5, 0]], "relaxed_in": "r²SCAN", "starting_structure": "a measured one from the Crystallography Open Database"}, "ground_state": {"method": "r²SCAN", "program": "our DFT code", "energy_above_hull_meV_per_atom": 0, "magnetic_order": "none"}, "notes_on_the_results": {"notes": ["Aligned by the mean electrostatic potential, HSE06's valence-band top lies 0.66 eV below r²SCAN's, and its conduction-band bottom 0.11 eV above r²SCAN's, whose gap is 1.52 eV with the supercell's settings. The chemical potentials are bounded by the crystal's competing phases, calculated in our DFT code with r²SCAN at 0 K, and by O₂ at 1000 K and 1 bar, with free energies from CODATA and the NIST-JANAF tables. Any lower form of its own formula is ignored.", "p-type limit: 0.08 eV, counted from the valence-band top into the gap. With the Fermi level there, interstitial Cu (+) costs nothing. By HSE06's edges that is too near the edge to tell whether p-type doping is hindered. This is in the growth that favours p-type doping most, with chemical potentials, counted from the elements at 0 K, of −2.37 eV for Li, −0.04 eV for Cu and −1.50 eV for O, in equilibrium with solid Li₂CuO₂ from the Materials Project and solid CuO from the Materials Project.", "In that growth, with the Fermi level at the valence-band top, the formation energies, in the order in which the donors would pin it, are −0.08 eV for interstitial Cu (+), 0.95 eV for interstitial Li (+), 2.42 eV for Cu on O (+) and 3.63 eV for Li on O (+). Interstitial Cu (+) has 8 Cu at 2.58 Å and 4 Li at 3.02 Å.", "n-type limit: 0.42 eV, counted from the conduction-band bottom into the gap. With the Fermi level there, the Li vacancy (−) costs nothing. This is in the growth that favours n-type doping most, with chemical potentials, counted from the elements at 0 K, of −2.04 eV for Li, 0.00 eV for Cu and −1.87 eV for O, in equilibrium with elemental Cu and solid Li₂O from the Materials Project.", "In that growth, with the Fermi level at the conduction-band bottom, the formation energies, in the order in which the acceptors would pin it, are −0.42 eV for the Li vacancy (−), −0.25 eV for the Cu vacancy (−), 0.06 eV for O on Li (2−, spin 1/2), 0.13 eV for interstitial O (2−), 0.15 eV for O on Cu (2−, spin 1/2), 0.31 eV for O on Li (3−), 0.67 eV for O on Cu (3−), 0.24 eV for interstitial O (−, spin 1/2), 1.68 eV for O on Li (−, spin 1), 7.59 eV for Cu on O (3−), 2.66 eV for O on Cu (−), 2.90 eV for Cu on O (−), 6.41 eV for Cu on O (2−, spin 1/2) and 5.29 eV for Li on O (−). Where a defect costs more at a greater charge, by these energies it never takes that charge with the Fermi level in the gap. Around the Li vacancy (−), its 4 nearest O (at first 1.94 to 2.03 Å away) move about 0.1 Å outwards.", "The O vacancy (2+), the O vacancy (+), O on Li (+), O on Cu (+), Li on O (3+), Li on O (2+), Cu on O (3+) and Cu on O (2+) are left out, since each doesn't hold that charge here, and takes electrons from the valence band or from distant atoms. Li on O (3−) and Li on O (2−) are left out, since each doesn't hold that charge here, and gives electrons to the conduction band or to distant atoms. Whether a defect holds a charge was tested only in PBEsol or r²SCAN, so a state that is left out might be held with the Fermi level between r²SCAN's band edge and HSE06's. The p-type limit lies beyond r²SCAN's own band edge, so such a state could pin the Fermi level sooner. Cu on Li wasn't calculated, being neutral at the ions' usual charges. But such an added ion may take another charge, so a limit may be too hopeful. A hole or an electron in a wide orbital that is made of a band's own states is taken to move with that band's edge from r²SCAN to HSE06. The formation energies above include that change, which is 0.22 eV for Li on O (−), 0.22 eV for Cu on O (3−) and 0.11 eV for Cu on O (2−, spin 1/2)."]}, "run_times": {"this_property": ["Our DFT code, r²SCAN single point (12 atoms, 81 k-points): 9 s on 4 vCPUs (AMD EPYC).", "Our DFT code, HSE06 single point with band energies (12 atoms, 192 k-points, bands at 2 k-points): 51 s on 16 vCPUs (AMD EPYC).", "Our DFT code, r²SCAN single point with band energies (12 atoms, 192 k-points, bands at 4 k-points): 8 s on 4 vCPUs (AMD EPYC).", "Our DFT code, r²SCAN DFPT Γ-point phonons, permittivity and Born charges with their ground state (12 atoms, 160 k-points, further k-points of its own for the field's response): 24 s on 16 vCPUs (AMD EPYC).", "pydefect, finite-size charge corrections, 66 runs: 2 to 4 s each on 4 vCPUs, summing to 3.1 min.", "Its runs, timed or not, include those on the perfect crystal, and any on an element, but not those behind its hull of competing phases."]}}